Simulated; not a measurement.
{"formula": "Mn2VGa", "space_group": "Fm-3m", "property": "surface energy and work function", "of": {"face": "(1 1 1)", "terminations": ["half a plane of Mn, with V at 0.87 Å beneath it as cut", "half a plane of Mn, with Ga at 0.87 Å beneath it as cut"]}, "method": {"name": "r²SCAN on a slab", "program": "dft", "known_error": "In our r²SCAN tests on four faces of Fe and Ni, work functions were 0.25 to 1.0 eV too low, and Fe's mean surface energy matched measurement; other magnets' are untested."}, "notes": ["The slab was started in the crystal's magnetic order, and no other was tried at the face.", "The surface stress is rough: in our test on one face of a metal, it went from 0.8 to 1.9 N/m with the mesh and the thickness.", "The moments are sizes, for each element's outermost atoms, however deep those lie. Each is within a sphere whose radius is about 0.4 of its atom's shortest bond, so a change in that bond at the face changes the value by that alone.", "The cut leaves half of one plane on each side, and a face that ends in a whole plane can have very different values.", "The cut breaks 18.9 Mn–Ga (2.62 Å), 18.9 Mn–Mn (3.03 Å), 18.9 Mn–V (2.62 Å) and 18.9 V–Ga (3.03 Å) bonds per nm², for the two new faces together.", "The slab's two sides differ, so its energy and stress are their means, and any pair of numbers is in the order of the terminations.", "The slab is bare and stoichiometric. A learned potential (PET-OMat) chose its cut and starting positions, from which r²SCAN relaxed it, with its middle held. A reconstruction may have been missed, and no other thickness was tried.", "The remaining notes are on the crystal's structure and ground state.", "r²SCAN can give a metal moments that are too large, or that the real one lacks, and can choose the wrong order.", "r²SCAN's large moments on Mn made several metals' volumes over 5% too large in our tests."], "structure": {"cell": {"a": 6.052}, "sites": [["Mn", "8c", 0.25, 0.25, 0.25], ["V", "4a", 0, 0, 0], ["Ga", "4b", 0.5, 0.5, 0.5]], "relaxed_in": "r²SCAN", "starting_structure": "a calculated one from the Materials Project", "slab": {"atoms": 24, "thickness_A": 10.5, "surface_cell": {"a": 4.28, "b": 7.41, "gamma": 90.0}}}, "values": {"mean_surface_energy_J_per_m2": 1.98, "work_function_eV": [3.91, 3.68], "mean_tensile_surface_stress_averaged_over_directions_N_per_m": 0.6, "outer_atoms_move_out_from_slab_middle_A": [{"Mn": -0.1}, {"Mn": -0.07}], "moment_within_spheres_of_topmost_atoms_μB": [{"Mn": 4.04, "V": 2.35}, {"Mn": 3.99, "V": 2.02}], "their_moment_within_spheres_in_the_crystal_μB": [{"Mn": 3.38, "V": 2.01}, {"Mn": 3.38, "V": 2.01}]}, "ground_state": {"method": "r²SCAN", "program": "dft", "energy_above_hull_meV_per_atom": 0, "magnetic_order": "ferrimagnetic"}, "notes_on_the_results": {"notes": ["Another cut of this face gives 2.06 J/m², as the mean of its two sides."]}, "run_times": {"this_property": ["The learned potential PET-OMat, first guess at the structure, which DFT may not use (4 atoms): 11 s on 4 vCPUs (AMD EPYC).", "The learned potential PET-OMat, screening and relaxations of candidate slabs, 3 runs (at most 96 atoms): from 22 s (1 face) to 90 s (8 faces) on 16 vCPUs (AMD EPYC), summing to 2.3 min.", "r²SCAN relaxation in a fixed cell, 4 runs (spin-polarised, cell with vacuum): from 21 s (12 atoms, 81 k-points, 5 steps) to 2.2 min (24 atoms, 45 k-points, 6 steps) on 16 vCPUs (AMD EPYC), summing to 3.5 min.", "r²SCAN single point, 5 runs (spin-polarised): from 27 s (12 atoms, 169 k-points, cell with vacuum) to 2.5 min (24 atoms, 104 k-points, cell with vacuum) on 16 vCPUs (AMD EPYC), summing to 5.9 min.", "r²SCAN single point, 3 runs (4 atoms, spin-polarised): from 59 s (3,211 k-points) to 98 s (3,627 k-points) on 4 vCPUs (AMD EPYC), summing to 3.8 min.", "Together these used 3.4 vCPU-hours.", "These runs were for 4 cuts of its faces together."]}}